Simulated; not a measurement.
{"formula": "BaZn3V2O8(OH)2", "space_group": "R-3m", "property": "point defect", "of": {"defect": "V on Zn's site"}, "method": {"name": "HSE06 supercell at one k-point, with the atoms held where r²SCAN left them after a search in PBEsol, and corrected for its size", "program": "VASP 6.6.1, with our DFT code for the band gap and the permittivities, and pydefect 0.10.1 for the correction"}, "notes": ["VASP then ran HSE06 on five of the defect's structures and on the perfect cell, with the atoms held. Those are the states that were stable in r²SCAN or might become so, with any other spin that lay lowest in PBEsol but that neither of the two could hold, and the hybrid hasn't tested any other charge. The valence-band top is the perfect cell's highest level, moved by r²SCAN's step from its k-point to the true top, and the gap of 4.7 eV is HSE06's by our DFT code.", "Where V has a partly filled d or f shell, its levels are less sure, since its structures and spins come from semilocal functionals, and a hybrid too can misplace such a shell.", "Only the nearest neighbours are listed, so longer bonds may be left out.", "The remaining notes are on the crystal's structure and ground state.", "In our tests on thirteen oxides of pentavalent V, the gap in r²SCAN was from 13% narrower than the measured one to 30% wider, and more often wider."], "caution": "Some of these results are doubtful; see the notes after them.", "structure": {"cell": {"a": 5.941, "c": 20.941}, "sites": [["Ba", "3a", 0, 0, 0], ["Zn", "9d", 0.5, 0, 0.5], ["V", "6c", 0, 0, 0.4121], ["O", "6c", 0, 0, 0.2102], ["O", "6c", 0, 0, 0.3326], ["O", "18h", 0.1607, 0.8393, 0.562], ["H", "6c", 0, 0, 0.2577]], "relaxed_in": "r²SCAN", "starting_structure": "a measured one from the Crystallography Open Database"}, "values": {"host_band_gap_eV": 4.66, "stable_charges": [3, 2, 1, 0, -1], "transition_levels": [{"charges": "+3/+2", "above_valence_band_eV": 0.95, "below_conduction_band_eV": 3.71}, {"charges": "+2/+1", "above_valence_band_eV": 1.62, "below_conduction_band_eV": 3.03}, {"charges": "+1/0", "above_valence_band_eV": 3.59, "below_conduction_band_eV": 1.07}, {"charges": "0/-1", "above_valence_band_eV": 4.01, "below_conduction_band_eV": 0.64}]}, "ground_state": {"method": "r²SCAN", "program": "our DFT code", "energy_above_hull_meV_per_atom": 0, "magnetic_order": "none"}, "notes_on_the_results": {"notes": ["By its imaginary polar vibration the perfect crystal would distort at 0 K, and these numbers are for the undistorted form.", "Charges from +3 to −1 were calculated, in a supercell of 72 atoms whose images lie 9.8 Å apart. There, at one mean-value k-point, away from Γ, VASP relaxed 30 defect structures with PBEsol, and then, with r²SCAN, the best at each charge that the defect held. A relaxation stops, often at its first step in the second functional, once it is predicted to gain under 4 meV more in the first or 8 meV in the second, and that gain is counted. One that runs out of steps may have up to 50 meV left. The size correction (after Kumagai and Oba) uses a static permittivity taken as 12 to 54 by axis. In our DFT code's perturbation theory with r²SCAN a polar vibration is imaginary, at 21i cm⁻¹, so the crystal has no static permittivity of its own, and that vibration is taken as real and very soft.", "As the Fermi level rises through the gap, the defect's charge goes from +3 to +2, then +1, then 0, then −1. (+3/+2) lies 0.95 eV above the valence-band top and 3.71 eV below the conduction-band bottom. (+2/+1) lies 1.62 eV above the valence-band top and 3.03 eV below the conduction-band bottom. (+1/0) lies 3.59 eV above the valence-band top and 1.07 eV below the conduction-band bottom. (0/−1) lies 4.01 eV above the valence-band top and 0.64 eV below the conduction-band bottom.", "Counting from the valence-band top, the study from r²SCAN's energies, in the same gap, has (+3/+2) at 1.48 eV; (+2/+1) at 2.06 eV; (+1/0) at 3.31 eV; (0/−1) at 4.03 eV.", "At a charge of +3, it has 6 O at 1.80 to 2.13 Å, where Zn had 6 O at 1.94 to 2.18 Å, and lies 0.3 Å off the site. At a charge of +2, with one unpaired electron and 88% of the atoms' spin on one V, it has 6 O at 1.84 to 2.07 Å, where Zn had 6 O at 1.94 to 2.18 Å. At a charge of +1, with two unpaired electrons and 93% of the atoms' spin on one V, it has 6 O at 1.96 to 2.04 Å, where Zn had 6 O at 1.94 to 2.18 Å. At a charge of 0, with three unpaired electrons and 82% of the atoms' spin on one V, it has 6 O at 2.02 to 2.06 Å, where Zn had 6 O at 1.94 to 2.18 Å. At a charge of −1, with four unpaired electrons and 75% of the atoms' spin on two V, it has 6 O at 2.02 to 2.07 Å, where Zn had 6 O at 1.94 to 2.18 Å.", "At a charge of −1, HSE06 leaves a force of 2.5 eV/Å, net of any in the perfect cell, on an atom, so that state might gain up to some tenths of an eV by relaxing.", "In the study in r²SCAN, the last electron at a charge of −1 is bound hardly more deeply, if at all, than one that traps itself in the perfect crystal, which gains 0.83 eV with its self-interaction avoided. So it may belong or pass to the host, and that charge may not be stable. In such a compound of V, HSE06's gap may be too wide as well as too narrow, and the levels' depths err with it."], "on_the_method": {"known_error": "This sort of defect wasn't checked systematically, but donors' levels deeper than 0.1 eV were 0.3 eV from measured ones on average, and anion vacancies' 0.5 eV."}}, "run_times": {"this_property": ["Our DFT code, r²SCAN single point (18 atoms, 50 k-points): 10 s on 4 vCPUs (AMD EPYC).", "Our DFT code, HSE06 single point with band energies (18 atoms, 25 k-points, bands at 3 k-points): 56 s on 16 vCPUs (AMD EPYC).", "Our DFT code, r²SCAN single point with band energies (18 atoms, 108 k-points, bands at 4 k-points): 11 s on 4 vCPUs (AMD EPYC).", "Our DFT code, r²SCAN DFPT Γ-point phonons, permittivity and Born charges with their ground state (18 atoms, 50 k-points, further k-points of its own for the field's response): 32 s on 16 vCPUs (AMD EPYC).", "pydefect, finite-size charge corrections, 32 runs: 2 to 4 s each on 4 vCPUs, summing to 81 s.", "Its runs, timed or not, include those on the perfect crystal, and the semilocal search for the defect's structures."]}}